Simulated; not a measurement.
{"material": "amorphous Tm₀.₆Ta₀.₄O₁.₉ on GaN", "family": "amorphous insulators on GaN and silicon carbide", "design": {"channel": "GaN", "host": "Tm", "guest": "Ta", "share": 0.4, "nitrogen": 0}, "what": "one cell of amorphous Tm₀.₆Ta₀.₄O₁.₉", "formula": "Ta14Tm20O65", "method": "Quenched from the melt with the learned potential PET-MAD, which also gave the vibrations, and relaxed with its cell in r²SCAN (our DFT code). The gap with vibrations is from one snapshot, so its difference from the gap at rest is noisy. A gap is at Γ. It passes over one filled level for every 20 anions, and up to as many empty ones that are spread over fewer than ten atoms. The optical permittivity is from r²SCAN in VASP.", "check_against_measurements": {"summary": "Barriers for holes were compared with 18 photoemission values from three groups, mostly of simple oxides on GaN. A change of insulator within one group's values was 0.63 eV off, against 1.03 eV for predicting no change, but among the metal oxides alone it was hardly better than predicting no change. Barriers for electrons failed the same check (1.6 eV off, no better than no change), and oxynitrides, the interface's own dipole and the other properties are unchecked.", "properties": {"barrier for holes": {"bar": "missed, with an error in a change of 0.63 eV, where 0.5 was allowed and predicting no change gives 1.03", "least_change_taken_as_resolved": "0.65 eV"}}, "failed": {"barrier for electrons": "an error in a change of 1.63 eV, against a bar of 0.50 and 1.60 for predicting no change"}}, "known_limit": "Against 12 measured cases on GaN and SiC, ten of this method's conduction edges were within about 0.8 eV, as often high as low. MgO's was about 3 eV too low, and that of an oxide of Al and Ti 1.5 eV too high. So a change in the barrier for electrons between insulators was no better than predicting none. Where our DFT code holds a lanthanide's 4f shell in the core, it uses pslibrary's PAW files with an added f projector. That projector was set by agreement with VASP, so a repeat in VASP isn't wholly independent.", "caveats": ["The learned potential treated Tm as Lu. DFT has Tm with its 4f shell in the core, so the edges leave out any 4f levels.", "By our own rule, a cell is partly crystallised if its cations' strongest Bragg peak is over half a perfect crystal's. Glassy ones have 0.15 to 0.4 of it, and some lie between.", "The hybrid's gaps of these glasses can miss those of real films by about 2 eV either way. Silica's is 9.9 eV against a measured 8.9 (Afanas'ev and Stesmans, 2000), and MgO's barriers on GaN are 2.3 eV for holes and 0.1 for electrons, against a measured 1.2 and 2.8 (Supardan and colleagues, 2019)."], "quench_ps": 14.1, "partly_crystallised": false, "density_g_cm3": 8.553, "optical_permittivity_zz": 3.946, "gap_ev": {"r2scan": 4.334, "hse06": 5.429, "dielectric_dependent_pbe0": 6.232, "dielectric_dependent_pbe0_with_vibrations": 5.913}, "cations": {"Ta": {"anions_around": 5.929, "median_bond_angstrom": 1.979}, "Tm": {"anions_around": 6.95, "median_bond_angstrom": 2.262}}, "largest_force_left_ev_angstrom": 0.029, "structure_from_learned_potential": {"lattice_angstrom": [[11.075, 0.0, 0.0], [0.0, 11.075, 0.0], [0.0, 0.0, 11.075]], "sites_fractional": [["O", 0.5861, 0.399, 0.772], ["Tm", 0.4667, 0.7054, 0.3959], ["O", 0.1834, 0.7014, 0.8224], ["O", 0.6436, 0.6769, 0.2765], ["Tm", 0.2504, 0.7041, 0.6224], ["Tm", 0.7507, 0.8227, 0.4287], ["O", 0.984, 0.774, 0.1857], ["Tm", 0.3137, 0.204, 0.5796], ["O", 0.2169, 0.8358, 0.0592], ["O", 0.461, 0.2649, 0.4423], ["Ta", 0.9946, 0.2581, 0.6954], ["O", 0.8111, 0.6246, 0.494], ["O", 0.608, 0.1519, 0.6644], ["O", 0.9375, 0.8915, 0.4425], ["O", 0.3272, 0.6074, 0.143], ["Ta", 0.9604, 0.9338, 0.2581], ["Ta", 0.0472, 0.9691, 0.5526], ["Tm", 0.0842, 0.5481, 0.7758], ["O", 0.6572, 0.4309, 0.5023], ["Tm", 0.9975, 0.1905, 0.0173], ["O", 0.7194, 0.4186, 0.2643], ["O", 0.7116, 0.9755, 0.5341], ["O", 0.5052, 0.8203, 0.0109], ["Ta", 0.6144, 0.1927, 0.0649], ["O", 0.009, 0.0313, 0.1304], ["O", 0.4152, 0.0453, 0.5039], ["O", 0.3907, 0.8254, 0.5361], ["O", 0.5916, 0.0816, 0.9216], ["O", 0.3909, 0.3049, 0.7397], ["Tm", 0.1077, 0.4372, 0.1363], ["O", 0.0668, 0.6367, 0.6099], ["O", 0.533, 0.2777, 0.2011], ["Ta", 0.2756, 0.4625, 0.3692], ["O", 0.5913, 0.0462, 0.1524], ["O", 0.2323, 0.3527, 0.4821], ["O", 0.9057, 0.1046, 0.3341], ["O", 0.722, 0.5961, 0.7469], ["O", 0.1598, 0.2107, 0.7204], ["O", 0.605, 0.5122, 0.0556], ["Tm", 0.9803, 0.5235, 0.482], ["Tm", 0.1821, 0.7233, 0.2147], ["Ta", 0.5765, 0.3613, 0.3695], ["Ta", 0.9384, 0.6737, 0.0246], ["O", 0.3268, 0.8737, 0.8308], ["O", 0.333, 0.0501, 0.2874], ["O", 0.9519, 0.1208, 0.5921], ["Tm", 0.4208, 0.4334, 0.0983], ["O", 0.2732, 0.3747, 0.2185], ["Tm", 0.1254, 0.8855, 0.8779], ["Tm", 0.6332, 0.7216, 0.8816], ["O", 0.8843, 0.5425, 0.1473], ["O", 0.7926, 0.8952, 0.2498], ["O", 0.1819, 0.0691, 0.5035], ["O", 0.1512, 0.3088, 0.0015], ["O", 0.1667, 0.8451, 0.5138], ["O", 0.4144, 0.0897, 0.7778], ["O", 0.6866, 0.2106, 0.3739], ["Tm", 0.3239, 0.6883, 0.9625], ["Ta", 0.4531, 0.9578, 0.9028], ["O", 0.7493, 0.7108, 0.0513], ["O", 0.0426, 0.924, 0.708], ["O", 0.0255, 0.4124, 0.641], ["Ta", 0.7158, 0.563, 0.1697], ["O", 0.3443, 0.4811, 0.924], ["O", 0.3326, 0.8094, 0.3069], ["O", 0.9168, 0.5555, 0.8945], ["O", 0.7751, 0.2125, 0.1244], ["Ta", 0.4207, 0.4865, 0.7629], ["Tm", 0.781, 0.4097, 0.8264], ["O", 0.5613, 0.8908, 0.347], ["O", 0.8177, 0.3023, 0.6711], ["O", 0.6912, 0.2687, 0.9169], ["O", 0.2693, 0.5167, 0.6956], ["O", 0.0993, 0.6125, 0.0493], ["Tm", 0.5419, 0.939, 0.6126], ["O", 0.9043, 0.3484, 0.4179], ["Tm", 0.2174, 0.0113, 0.1325], ["O", 0.6132, 0.7404, 0.5413], ["Tm", 0.5152, 0.0897, 0.3305], ["O", 0.1345, 0.9227, 0.2993], ["O", 0.492, 0.5583, 0.6111], ["O", 0.1371, 0.0714, 0.945], ["O", 0.1173, 0.5302, 0.3222], ["O", 0.3646, 0.0536, 0.0142], ["Tm", 0.6249, 0.8558, 0.1678], ["Ta", 0.6659, 0.5835, 0.5888], ["Tm", 0.7618, 0.1612, 0.5482], ["Ta", 0.5483, 0.2246, 0.8044], ["O", 0.4653, 0.2709, 0.9748], ["Ta", 0.2938, 0.9359, 0.4219], ["O", 0.9553, 0.8118, 0.9357], ["O", 0.5817, 0.8796, 0.7909], ["O", 0.3013, 0.6116, 0.4508], ["O", 0.9475, 0.2833, 0.8563], ["O", 0.4629, 0.4886, 0.3264], ["Ta", 0.8552, 0.2571, 0.2869], ["O", 0.4717, 0.6413, 0.834], ["Tm", 0.274, 0.2045, 0.8933], ["O", 0.9861, 0.2971, 0.1827]]}, "structure_after_r2scan": {"lattice_angstrom": [[11.077, 0.274, 0.125], [0.274, 10.982, -0.322], [0.125, -0.322, 11.113]], "sites_fractional": [["O", 0.5844, 0.3848, 0.7744], ["Tm", 0.478, 0.7076, 0.3684], ["O", 0.1852, 0.6958, 0.8119], ["O", 0.6779, 0.6872, 0.268], ["Tm", 0.2678, 0.6963, 0.6164], ["Tm", 0.7482, 0.8204, 0.4133], ["O", 0.9799, 0.7821, 0.192], ["Tm", 0.2915, 0.2278, 0.5745], ["O", 0.2083, 0.8416, 0.0675], ["O", 0.4181, 0.336, 0.4236], ["Ta", 0.9804, 0.2589, 0.7014], ["O", 0.8182, 0.6263, 0.5073], ["O", 0.6305, 0.1305, 0.6728], ["O", 0.9277, 0.8946, 0.446], ["O", 0.3123, 0.6024, 0.1403], ["Ta", 0.9562, 0.9469, 0.2625], ["Ta", 0.0494, 0.9539, 0.5525], ["Tm", 0.1185, 0.523, 0.7745], ["O", 0.6166, 0.4709, 0.4956], ["Tm", 0.9893, 0.1932, 0.0233], ["O", 0.7383, 0.4172, 0.2718], ["O", 0.672, 0.9921, 0.4863], ["O", 0.5053, 0.8199, 0.0107], ["Ta", 0.623, 0.1894, 0.0623], ["O", 0.0091, 0.0398, 0.138], ["O", 0.4146, 0.0699, 0.5044], ["O", 0.3932, 0.841, 0.5289], ["O", 0.5889, 0.0696, 0.9251], ["O", 0.3974, 0.2886, 0.7344], ["Tm", 0.1133, 0.4489, 0.1382], ["O", 0.1007, 0.6135, 0.6019], ["O", 0.5392, 0.2921, 0.1915], ["Ta", 0.2683, 0.451, 0.3775], ["O", 0.6015, 0.0498, 0.1516], ["O", 0.1776, 0.3556, 0.4734], ["O", 0.8876, 0.1112, 0.3481], ["O", 0.7352, 0.5866, 0.749], ["O", 0.1565, 0.2331, 0.7246], ["O", 0.6559, 0.4763, 0.034], ["Tm", 0.992, 0.5115, 0.4913], ["Tm", 0.1717, 0.7293, 0.2265], ["Ta", 0.5675, 0.3789, 0.3524], ["Ta", 0.9377, 0.6753, 0.0151], ["O", 0.3218, 0.8647, 0.8392], ["O", 0.3425, 0.046, 0.2909], ["O", 0.9532, 0.1143, 0.5966], ["Tm", 0.4382, 0.4494, 0.0894], ["O", 0.287, 0.3832, 0.2185], ["Tm", 0.1186, 0.8864, 0.8757], ["Tm", 0.6053, 0.6929, 0.872], ["O", 0.8997, 0.5389, 0.1428], ["O", 0.7893, 0.9139, 0.2499], ["O", 0.1816, 0.0634, 0.5208], ["O", 0.1424, 0.3018, 0.0145], ["O", 0.1707, 0.8308, 0.5037], ["O", 0.4243, 0.0729, 0.7762], ["O", 0.6651, 0.2299, 0.3834], ["Tm", 0.2962, 0.6828, 0.9703], ["Ta", 0.449, 0.9492, 0.9057], ["O", 0.7507, 0.6976, 0.038], ["O", 0.0369, 0.9125, 0.7059], ["O", 0.001, 0.4167, 0.6576], ["Ta", 0.7324, 0.5498, 0.1648], ["O", 0.2831, 0.463, 0.8917], ["O", 0.325, 0.8052, 0.308], ["O", 0.9364, 0.5527, 0.8901], ["O", 0.784, 0.2101, 0.1234], ["Ta", 0.421, 0.4705, 0.776], ["Tm", 0.7709, 0.4102, 0.8429], ["O", 0.5535, 0.8779, 0.3178], ["O", 0.8082, 0.2971, 0.6758], ["O", 0.695, 0.2478, 0.9108], ["O", 0.301, 0.4967, 0.6626], ["O", 0.1035, 0.6204, 0.0483], ["Tm", 0.5316, 0.9528, 0.62], ["O", 0.891, 0.3436, 0.4382], ["Tm", 0.2168, 0.02, 0.1394], ["O", 0.609, 0.7471, 0.5316], ["Tm", 0.537, 0.0709, 0.3414], ["O", 0.1289, 0.9411, 0.3109], ["O", 0.5059, 0.6087, 0.7], ["O", 0.1309, 0.0733, 0.9385], ["O", 0.1198, 0.5434, 0.3276], ["O", 0.3566, 0.0613, 0.0136], ["Tm", 0.6432, 0.853, 0.1469], ["Ta", 0.671, 0.6006, 0.5937], ["Tm", 0.7689, 0.1577, 0.5352], ["Ta", 0.5517, 0.208, 0.8064], ["O", 0.4638, 0.276, 0.9706], ["Ta", 0.2966, 0.9454, 0.4224], ["O", 0.9543, 0.8175, 0.942], ["O", 0.57, 0.8586, 0.7851], ["O", 0.3392, 0.593, 0.4438], ["O", 0.9367, 0.2823, 0.8645], ["O", 0.5204, 0.5195, 0.2637], ["Ta", 0.857, 0.2689, 0.2913], ["O", 0.4665, 0.576, 0.9248], ["Tm", 0.2693, 0.2087, 0.8938], ["O", 0.9921, 0.3058, 0.2014]]}, "run_times": ["r²SCAN and HSE06 on the channel's crystal in our DFT code (4 atoms): 11 s on 16 vCPUs (Intel Xeon).", "melt, quench and vibrations of the glass with PET-MAD, 6 runs (99 atoms): 1,842 to 2,835 s each on 4 vCPUs (AMD EPYC).", "r²SCAN relaxation of the glass in our DFT code, 6 runs (99 atoms): 150 to 745 s each on 16 vCPUs (AMD EPYC, Intel Xeon).", "levels of the glass in our DFT code, once with HSE06 and twice with dielectric-dependent PBE0, 6 runs (99 atoms): 195 to 895 s each on 16 vCPUs (AMD EPYC, Intel Xeon).", "melt and quench of the insulator on the channel with PET-MAD, 10 runs (281 atoms): 916 to 1,679 s each on 16 vCPUs (AMD EPYC, Intel Xeon).", "r²SCAN relaxation of the stack in our DFT code, 10 runs (371 atoms): 413 to 1,656 s each on 16 vCPUs (Intel Xeon)."]}